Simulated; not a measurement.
{"formula": "V2GeC", "space_group": "P6_3/mmc", "property": "relaxed structure and formation energy", "method": {"name": "r²SCAN", "program": "dft", "known_error": "On alloys and other crystals with few anions or none in our tests, it missed measured formation enthalpies by 0.05 eV per atom and volumes by 1.5% on average. Its competing phases and elements may have used any of our builds. Put on one zero, their energies agreed within 0.13 meV per atom in nine of ten, but about one magnetic run in fifty ended in another state."}, "notes": ["A learned potential took the relaxation's first steps, and DFT finished it. No distortion of lower symmetry was looked for, except any that an order of spins or orbitals brings, so the crystal may be unstable against one.", "The hull is built from a list of measured and predicted phases of these elements, in the same method. Most of those were relaxed by a learned potential and then loosely by DFT, which in a few left the potential's cell as it was.", "In our tests the cohesive energies of 22 transition metals missed by 0.4 eV per atom on average, and a compound carries its elements' errors in proportion.", "The states at the Fermi level are averaged over about 0.1 eV.", "The formation energy is relative to bcc V, diamond Ge and graphite.", "Our list of phases has no other structure of this formula, so none was compared."], "structure": {"cell": {"a": 3.001, "c": 12.031}, "sites": [["V", "4f", "1/3", "2/3", 0.5888], ["Ge", "2c", "1/3", "2/3", 0.25], ["C", "2a", 0, 0, 0]], "relaxed_in": "r²SCAN", "before_relaxation": {"source": "a calculated one from the Materials Project", "space_group": "P6_3/mmc", "cell": {"a": 3.005, "c": 12.024}, "sites": [["V", "4f", "1/3", "2/3", 0.5892], ["Ge", "2c", "1/3", "2/3", 0.25], ["C", "2a", 0, 0, 0]]}}, "values": {"formation_energy_eV_per_atom": -0.536, "energy_above_hull_meV_per_atom": 0, "cohesive_energy_eV_per_atom": 5.75, "band_gap_eV": 0.0, "states_at_fermi_level_per_eV_per_atom": 0.62, "unenhanced_sommerfeld_coefficient_mJ_per_K2_per_mol_of_atoms": 1.46, "density_g_per_cm3": 6.6, "volume_Å3_per_atom": 11.73, "magnetic_order": "none", "dimensions_of_bonding": 3, "is_polar": false, "nearest_neighbours_Å": {"V–C": 2.04, "V–Ge": 2.6}, "neighbours": {"V": "3 C at 2.04 Å, 3 Ge at 2.60 Å and 9 V (3 at 2.75 and 6 at 3.00 Å)", "Ge": "6 V at 2.60 Å and 6 Ge at 3.00 Å [distorted anticuboctahedron]", "C": "6 V at 2.04 Å [CV₆ octahedron, angles 85 to 95°]"}, "lowest_mixture_of_other_formulas": [{"formula": "V6C5", "space_group": "P3_112", "share_of_atoms": 0.5, "formation_energy_eV_per_atom": -0.662, "structure_is_from": "the Materials Project"}, {"formula": "V10Ge6C", "space_group": "P-31m", "share_of_atoms": 0.386, "formation_energy_eV_per_atom": -0.481, "structure_is_by_analogy": true}, {"formula": "Ge", "share_of_atoms": 0.114}], "energy_above_that_mixture_meV_per_atom": -20}, "measured": ["Measured: Sommerfeld coefficient 4.75 mJ/(K²·mol of atoms) (MAX phase, low-temperature heat capacity).", "Measured: band gap 0 eV (MAX phase, a metal, no gap).", "Measured: density 6.49 g/cm³ (theoretical density from lattice parameters)."], "notes_on_the_results": {"notes": ["Through its 3 C, V shares edges with 3 V, and corners with 9 V (V–C–V 95 to 180°). That count leaves out Ge.", "The relaxed crystal is itself among the listed phases, one from the Materials Project, and the Materials Project or the COD lists a sample in its space group.", "No lower state came from starting with parallel or opposed spins."]}, "run_times": {"relaxation_and_ground_state": ["r²SCAN single point, 9 runs (8 atoms): from 6 s (432 k-points, light settings) to 15 s (432 k-points, spin-polarised, light settings) on 4 vCPUs, summing to 79 s.", "r²SCAN single point, 2 runs (16 atoms, 216 k-points, spin-polarised, light settings): 4 to 5 s each on 16 vCPUs (AMD EPYC).", "r²SCAN relaxation (8 atoms, 441 k-points, 5 steps): 8 s on 4 vCPUs (Intel Xeon 6975P-C).", "r²SCAN single point with band energies (8 atoms, 676 k-points, bands at 216 k-points): 9 s on 4 vCPUs (AMD EPYC 9R45).", "Together these used 8.8 vCPU-minutes."]}}